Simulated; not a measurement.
{"step": "HCO* → CH* + O*", "face": "Ir(100)", "about": "Part of a network of reactions for the thermal atomic layer deposition of Ir on itself. The slab was cut from the crystal at rev-vdW-DF2's lattice (a = 3.859 Å), and is 7.7 Å thick, with its lowest 60% of atoms held. In rev-vdW-DF2 its surface energy is 22% above that of the lowest face that was tried, (111). In rev-vdW-DF2's tests of this slab with Cl, CO and an adatom, a finer k-mesh than the energies' moved an energy of adsorption by up to 0.009 eV (0.5%), a wider cell (where the site was the same) by 0.02 eV (0.9%), and more held layers by 0.06 eV (3.3%), where the percentages are of those energies' mean size. This face is as it was cut. A real clean Ir(100) takes on a denser, nearly hexagonal top layer, which many adsorbates undo, and which wasn't calculated.", "method": "Plane-wave PAW DFT in our DFT code. rev-vdW-DF2 made the structures and vibrations, from starts that learned potentials proposed, and r²SCAN+rVV10, optB88-vdW and RPBE are single points on those structures. optB88-vdW is close kin to rev-vdW-DF2, so their agreement shows little, and RPBE has no dispersion, so it binds large fragments too weakly. A star marks what is adsorbed. Each fragment is alone in its cell on a clean face, where a film that grows is crowded and rough. Energies are electronic, with no zero-point energy unless they say so. The slab is Ir80, with its lowest 48 atoms held, in a cell of 1.19 nm² by 22.5 Å, with a dipole correction. Its k-mesh is 2×2 shifted for structures and 3×3 shifted for energies, which are extrapolated from a Gaussian smearing of 0.2 eV. Each energy had a search for lower electronic states. rev-vdW-DF2's also tested for a magnet, and the other methods have spin only where it found one. Wavenumbers are with the slab held still, so by the reduced mass the stretch of a bond to one of its atoms is too low, by up to about half where that atom is much the lighter. Reactants and products are each at their lowest found, and apart, from runs that aren't among those timed here. Atoms count as bonded within 1.22 times the sum of their covalent radii plus 0.1 Å, and hollows of different stacking aren't told apart.", "search": "The learned potential PET-MAD began 18 scans and 40 guesses with the bonds half made, and refined the lowest, which it also tried at 24 other places. Another learned potential climbed from 32 copies of the lowest tops. DFT tried 1 of the lowest paths, and a lower one may exist. Moves between sites and conformers are taken to be faster than the step. One calculator jumped between all these structures, which is the likely cause of any warning on its trajectory's energy.", "known_errors": ["Against 15 barriers of small molecules on Ru, Rh, Ir and NiAl, derived from measurements (three are those of functionals that match molecular beams, one of them RPBE), the mean absolute error was 0.41 eV (46% of the mean size) in rev-vdW-DF2, 0.50 (55%) in r²SCAN+rVV10, 0.35 (39%) in optB88-vdW and 0.16 (18%) in RPBE. On average rev-vdW-DF2 put the 7 from the gas 0.56 eV (77%) too low, the 5 splittings on the surface 0.29 eV (31%) too low and the 3 recombinations 0.28 eV (22%) too high. In rev-vdW-DF2, 29 differences between them of over 0.2 eV (0.87 on average) were 58% off, and 86% had the right sign. So rev-vdW-DF2 missed our pass mark (0.2 eV and 25%, with differences under 50% off and 85% right in sign). RPBE met it. Trends between faces are barely tested. No measured case had a halogen, a precursor or a large ligand, or was on Mo or a silicide.", "A random 162 steps were searched again on PET-MAD alone, about three times as hard and from another seed. In rev-vdW-DF2 its top was over 0.1 eV lower (about 14% of a typical barrier) in 24, and that much higher in 11. Only 10 of the lower ones were converged saddles that lead to the products, and those were at most 0.5 eV lower.", "As a test of the program alone, VASP made r²SCAN+rVV10 single points on the same structures for 1099 steps of smaller fragments without spin. Its barriers differed from our DFT code's by a mean 0.004 eV (0.6% of their mean size), and by at most 0.03."], "outcome": "The top is a saddle that was converged on DFT's forces, with a negative curvature along its mode. DFT relaxations from its two sides gave the structures before and after it. Those could stop at 0.05 eV/Å, so either may be a shelf and no true minimum.", "top_above_the_reactants_eV": {"rev-vdW-DF2": 0.64, "r²SCAN+rVV10": 0.68, "optB88-vdW": 0.61, "RPBE": 0.65, "range": "0.07 eV, 11% of their mean size (0.07 eV without RPBE)"}, "reaction_energy_eV": {"rev-vdW-DF2": -0.26, "r²SCAN+rVV10": -0.32, "optB88-vdW": -0.23, "RPBE": -0.28, "range": "0.09 eV, 33% of their mean size (0.09 eV without RPBE)", "signs": "agree"}, "rates": {"about": "By transition-state theory, at kT/h over the highest in free energy of the top and the two sides, with no tunnelling, diffusion or count of equivalent paths. Where two fragments meet, a constant is per site, and is to be multiplied by both coverages. The adsorbate's atoms vibrate harmonically on a rigid slab, with imaginary modes and those under 50 cm⁻¹ raised to that, which understates the entropy of what is loosely bound.", "°C": [200, 300, 400], "forward": {"rev-vdW-DF2_zero_point_change_to_the_top_eV": -0.05, "rev-vdW-DF2_prefactor_over_the_top_at_300_°C_per_s": "8.5e+12", "log10_rate_constant_per_s": {"rev-vdW-DF2": [6.6, 7.7, 8.5], "r²SCAN+rVV10": [6.2, 7.4, 8.3], "optB88-vdW": [6.9, 8.0, 8.8], "RPBE": [6.5, 7.7, 8.5], "range": [0.7, 0.6, 0.5], "range_without_RPBE": [0.7, 0.6, 0.5]}}, "backward": {"rev-vdW-DF2_zero_point_change_to_the_top_eV": 0.0, "rev-vdW-DF2_prefactor_over_the_top_at_300_°C_per_s": "4.2e+12", "log10_rate_constant_per_s": {"rev-vdW-DF2": [2.9, 4.6, 5.8], "r²SCAN+rVV10": [1.9, 3.8, 5.1], "optB88-vdW": [3.7, 5.2, 6.3], "RPBE": [2.7, 4.4, 5.7], "range": [1.8, 1.4, 1.2], "range_without_RPBE": [1.8, 1.4, 1.2]}}}, "in_rev-vdW-DF2": {"apart": {"HCO*": "C to 2 Ir; O to 2 Ir", "CH*": "C to 4 Ir", "O*": "O to 2 Ir"}, "along_the_path": {"before": {"eV_against_the_top_on_the_structures_mesh": -0.64, "parting_C1–O3_Å": 1.4, "bonded": "C to 2 Ir; O to 2 Ir"}, "top": {"eV_against_the_top_on_the_structures_mesh": 0.0, "parting_C1–O3_Å": 1.99, "bonded": "C to 2 Ir; O to 2 Ir"}, "after": {"eV_against_the_top_on_the_structures_mesh": -0.88, "parting_C1–O3_Å": 4.16, "bonded": "C to 4 Ir; O to 2 Ir"}}, "at_the_top": {"bonds_to_the_slab_Å": {"C1–Ir(s)": [1.96, 1.96], "O3–Ir(s)": [1.99, 1.99]}, "own_bonds_Å": {"C1–H2": 1.1}, "bader_charge_e": -0.82, "bader_charges_e": {"C1": -0.21, "H2": 0.13, "O3": -0.75}, "work_function_eV": {"clean": 5.81, "with_it": 5.66}, "d_band_centre_of_the_bonded_atoms_when_clean_eV": -2.02, "largest_move_of_a_slab_atom_Å": 0.13, "wavenumbers_cm-1": "425i 246 416 466 484 644 770 835 3052", "structure_Å": "C1 0.00 0.00 1.43; H2 0.00 -0.02 2.53; O3 0.00 -1.99 1.42; Ir(s) -1.37 0.46 0.11; Ir(s) 1.37 0.46 0.11; Ir(s) -1.45 -2.29 0.09; Ir(s) 1.45 -2.29 0.09"}}, "run_times": ["a search for a fragment's poses with the learned potential PET-MAD (83 atoms): 143 s on 16 vCPUs (AMD EPYC).", "a search for a step's saddles with the learned potential PET-MAD (83 atoms): 611 s on 16 vCPUs (AMD EPYC).", "rev-vdW-DF2 search for a saddle and its ends in our DFT code, with the learned potential PET-MAD choosing the steps (83 atoms): 538 s on 16 vCPUs (AMD EPYC).", "rev-vdW-DF2 relaxation of a slab in our DFT code (80 atoms): 58 s on 16 vCPUs (Intel Xeon).", "rev-vdW-DF2 single point on a slab in our DFT code, with a search for lower electronic states, 3 runs (80 to 83 atoms): 42 to 638 s each on 16 vCPUs (AMD EPYC).", "r²SCAN+rVV10 single point on a slab in our DFT code, with a search for lower electronic states, 2 runs (80 to 83 atoms): 184 to 573 s each on 16 vCPUs (AMD EPYC, Intel Xeon).", "optB88-vdW single point on a slab in our DFT code, with a search for lower electronic states, 2 runs (80 to 83 atoms): 99 to 123 s each on 16 vCPUs (Intel Xeon).", "RPBE single point on a slab in our DFT code, with a search for lower electronic states, 2 runs (80 to 83 atoms): 75 to 84 s each on 16 vCPUs (AMD EPYC, Intel Xeon).", "searches for saddles and their ends with a learned potential, and not DFT (83 atoms): 15 s on one shared H100.", "rev-vdW-DF2 force constants of an adsorbate by finite differences in our DFT code (83 atoms): 450 s on 16 vCPUs (Intel Xeon)."]}